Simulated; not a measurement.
{"property": "hyperfine couplings of a paramagnetic defect, as ESR and ENDOR would see them", "host": "wurtzite GaN", "formula": "GaN", "defect": "Mn on a site of Ga next to an interstitial N", "symbol": "Mn_Ga–N_i", "charge": -1, "spin_S": "2", "method": "Every coupling is calculated by DFT, and not measured, in the plane-wave PAW program VASP 6.6.1 (a patched build), with the tensors as in Szász, Hornos, Marsman and Gali (Phys. Rev. B 88, 075202). Each is under its method's name: the screened hybrid HSE06; DD-PBE0, an unscreened hybrid with a share of 1/ε∞ = 0.184 of exact exchange (with ε∞ from r²SCAN in our DFT code); the meta-GGA r²SCAN; or the GGA PBEsol. With less exact exchange a trapped carrier tends to spread further. The cell has 156 sites, on r²SCAN's lattice from our DFT code, with the Γ point alone, a cutoff of 405 eV and the PAW files Ga_d_GW, Mn_pv and N. The starting structure and the spin came from an earlier search over sites, shapes and spins, in r²SCAN and HSE06 in our DFT code. HSE06 relaxed it at that spin, aiming at forces under 0.05 eV/Å. Each method was then made self-consistent at that one structure and spin, from HSE06's orbitals. To show the one k-point's error, which is probably smaller in the hybrids, PBEsol was also run on a 2×2×2 Monkhorst–Pack mesh. The contact term includes VASP's perturbative term for the core's polarisation at Mn and N, which VASP finds with a GGA's potential in every method. It leaves out the frozen core's polarisation at Ga. No zero-field splitting is given, since this method can't give one for spins on heavier atoms or on separate anions. The calculation is scalar-relativistic, with no spin–orbit coupling, and so has no g shift and no orbital term. It has no vibrations either. Nuclear spins, moments and abundances are from EasySpin's table, after Stone (IAEA INDC(NDS)-0658 and 0650).", "lab_check": "For transition-metal guests' own nuclei, the method missed its check against 28 measured couplings: HSE06's median error in a coupling's size was 39%, with 8 within 30%. DD-PBE0's was 39%, r²SCAN's 51% and PBEsol's 48%. Even the 16 d³ and d⁵ ions of V to Fe, which have little orbital moment, were all too small in size in HSE06, by 30 to 57%. The 5 d⁷ and d⁸ ions of Co, Ni and Cu, whose orbital term is left out, were all too large, by 15 to 216%. For nuclei other than transition-metal guests' own, the method passed its check against 73 measured couplings of 45 centres: HSE06's median error in a coupling's size was 7%, with 65 within 30%. DD-PBE0's was 7%, r²SCAN's 10% and PBEsol's 19%. HSE06's median error in 16 measured quadrupole couplings' sizes was 8%, and 58 of 71 centres had the point group of their source's model. Signs weren't checked, and many of the measured values were read from abstracts or from others' tables. Another 8 measured centres have no finished calculation.", "known_error": "In tests in HSE06 on a few centres, the largest coupling of the atom with the most spin changed by up to 7% in a cell twice as large (5 centres, in SiC, AlN, Si₃N₄ and HfO₂), by up to 3% with a higher cutoff and finer grids (9 centres), and by under 1% when relaxed further (10). In the first two of those tests, weaker couplings changed by up to 11% and 6%. All of those were at the Γ point. For five more centres in smaller cells of InGaZnO₄, In₂O₃ and ZnO, three of them at a mean-value point, the higher cutoff and finer grids changed none by over 4%. In narrower gaps the spin reaches further, and the errors are larger: for Se⁺ in Si, in PBEsol, 512 sites on a mesh changed the nearest Si's coupling by about 20%, and a weaker one by over a factor of two. Each PAW file was tested on a few small radicals or free ions, against all-electron X2C in PySCF in the same functional, with the coupling's operator by our own code. Each isotope below has VASP's error in a for the worst test with s-like spin, and for the worst with pure p or d spin, whose a comes from polarisation alone, where there was such a test. Those errors are percentages of the all-electron HSE06 value, and a positive one lies on the side away from zero. With p or d spin, much of r²SCAN's and PBEsol's difference from HSE06 in a is this error in the core's treatment, so b and the atoms' spins compare the functionals more fairly. The field gradients weren't tested in that way. Quadrupole couplings of B, Zn, Ga, Ge and In may be somewhat off. Searching 61 defects again, with three times the random moves, found a lower state at 7 of their 183 stable charges (4%).", "definitions": "Couplings are for H = S·A·I, with the state's whole spin S, and include the sign of the isotope's magnetic moment. The isotropic part a is the contact term. The axial part b is half of the dipolar principal value of largest size, so an axial tensor has a + 2b along its axis and a − b across it. At g = 2, 28.0 MHz splits a line by 1 mT. Vzz is the electric field gradient's principal value of largest size, and η is |Vxx − Vyy|/|Vzz|. In the methods other than HSE06, b and Vzz are from the principal values whose axes lie nearest to HSE06's. An atom's spin is the net spin, in electrons, of all the space that is nearer to it than to any other atom, so a vacancy's is shared among its neighbours. The parts by angular momentum are those within its PAW sphere, which misses much of a diffuse orbital and can take in some of a neighbour's. Places are in Å from the defect's middle. They and the axes are in the Cartesian frame of the primitive cell below. A small v is a vacancy.", "notes": ["Spin lies in the d shell of Mn. Except in high-spin d⁵ and octahedral d³, the missing orbital term can change its couplings by up to a factor of three, or even their sign."], "structure_in_HSE06": {"in_words": "One Mn lies on a 4-fold site of Ga, with 5 N at 1.92 to 2.12 Å. One N lies 0.76 Å from a 4-fold site of N, with 1 N at 1.41 Å, 2 Ga at 1.85 to 2.03 Å and 1 Mn at 1.92 Å. Those two atoms are 1.92 Å apart. Of the host's other atoms, these have drawn apart: N–Ga from 1.95 to 2.92 Å.", "atoms_as_element_x_y_z_spin": ["N 0.70 0.54 -0.23 -0.11", "Mn 0.00 -1.09 0.47 3.96", "N -0.70 0.55 -0.24 -0.11", "Ga 1.81 1.74 0.66 0.00", "Ga 0.00 0.71 -2.13 0.01", "N 1.68 -2.10 -0.07 0.04", "N -1.69 -2.09 -0.08 0.04", "N -0.01 -1.07 2.59 0.07", "N 3.33 0.76 -0.04 0.00"]}, "spin_on_all_atoms_by_element": {"HSE06": {"Ga": 0.08, "Mn": 3.96, "N": -0.04}, "DD-PBE0": {"Ga": 0.09, "Mn": 3.88, "N": 0.03}, "r²SCAN": {"Ga": 0.1, "Mn": 3.81, "N": 0.09}, "PBEsol": {"Ga": 0.14, "Mn": 3.61, "N": 0.26}, "PBEsol on the mesh": {"Ga": 0.14, "Mn": 3.61, "N": 0.25}}, "isotopes": {"⁵⁵Mn": {"I": "5/2", "γ/2π_MHz/T": 10.529, "Q_barn": 0.33, "natural_abundance_percent": 100.0, "tests_on_radicals": {"with pure d spin": {"all_electron_a_in_HSE06_MHz": -291, "VASP's_error_percent": {"HSE06": -9, "r²SCAN": 13, "PBEsol": 0}}}}, "¹⁴N": {"I": "1", "γ/2π_MHz/T": 3.078, "Q_barn": 0.02044, "natural_abundance_percent": 99.632, "tests_on_radicals": {"with s-like spin": {"all_electron_a_in_HSE06_MHz": 127, "VASP's_error_percent": {"HSE06": 2, "r²SCAN": 13, "PBEsol": 5}}, "with pure p spin": {"all_electron_a_in_HSE06_MHz": 26.2, "VASP's_error_percent": {"HSE06": 6, "r²SCAN": 67, "PBEsol": 22}}, "VASP's_error_in_b_in_HSE06_percent": 3}}, "⁶⁹Ga": {"I": "3/2", "γ/2π_MHz/T": 10.248, "Q_barn": 0.171, "natural_abundance_percent": 60.108, "tests_on_radicals": {"with s-like spin": {"all_electron_a_in_HSE06_MHz": 1783, "VASP's_error_percent": {"HSE06": -1, "r²SCAN": -3, "PBEsol": 0}}, "with pure p spin": {"all_electron_a_in_HSE06_MHz": -310, "VASP's_error_percent": {"HSE06": 22, "r²SCAN": 31, "PBEsol": 5}}, "VASP's_error_in_b_in_HSE06_percent": -2}}}, "about_the_shells": "No symmetry was imposed on the runs. The approximate point group has those of the crystal's operations that keep the nearby atoms within 0.07 Å (0.2 Å in a flexible network, if its bonds match), and the main spins and their couplings within 15%, in HSE06 or on a mesh if one was run. Spins and tensors are averaged over it, since the supercell and its k-point often have less symmetry than the defect. Where they split like nuclei by more than that, the group found is too low. A shell is the nuclei of one element that lie about as far from the defect's middle and whose principal values match within about 5% of the largest, by symmetry or by chance. Its values are their mean, and its place, neighbours and axis are those of one of them. Only the defect's own atoms, those with the most spin and the most strongly coupled are given, and none that lies nearly as close to the defect's image in the next cell. The values are for one frozen structure, whose spin can be gathered on fewer atoms than ESR finds. A real centre that hops or tunnels between like distortions shows their average, and one on another of the host's sites may differ.", "approximate_point_group": "Cs", "shells": [{"nucleus": "⁵⁵Mn", "count": 1, "role": "the defect's own and the one with the most spin in HSE06", "place_Å": "0.00 -1.09 0.47", "neighbours": "5 N at 1.92 to 2.12 Å", "spin_on_each_atom": {"HSE06": 3.962, "DD-PBE0": 3.88, "r²SCAN": 3.806, "PBEsol": 3.606, "PBEsol on the mesh": 3.607}, "spin_in_its_sphere_in_HSE06": {"s": 0.026, "p": 0.066, "d": 3.78}, "isotropic_a_MHz": {"HSE06": -106, "DD-PBE0": -103, "r²SCAN": -75.7, "PBEsol": -86.4, "PBEsol on the mesh": -87.2}, "core's_part_of_a_in_HSE06_MHz": -243, "axial_b_MHz": {"HSE06": 20.7, "DD-PBE0": 21.9, "r²SCAN": 21.9, "PBEsol": 23.7, "PBEsol on the mesh": 23.7}, "principal_values_in_HSE06_MHz": [-130, -124, -65.1], "axis_of_b_in_HSE06": "0.00 0.13 0.99", "quadrupole_coupling_eQVzz/h_MHz": {"HSE06": 27.9, "DD-PBE0": 28.8, "r²SCAN": 29.8, "PBEsol": 30.6, "PBEsol on the mesh": 30.7}, "η_in_HSE06": 0.24}, {"nucleus": "¹⁴N", "count": 2, "role": "the defect's own", "place_Å": "-0.70 0.55 -0.24", "from_the_nearest_atom_with_the_most_spin_Å": 1.92, "neighbours": "1 N at 1.41 Å, 2 Ga at 1.85 to 2.02 Å and 1 Mn at 1.92 Å", "spin_on_each_atom": {"HSE06": -0.115, "DD-PBE0": -0.091, "r²SCAN": -0.074, "PBEsol": -0.027, "PBEsol on the mesh": -0.028}, "spin_in_its_sphere_in_HSE06": {"s": -0.004, "p": -0.102}, "isotropic_a_MHz": {"HSE06": -1.09, "DD-PBE0": -0.62, "r²SCAN": -0.7, "PBEsol": 0.28, "PBEsol on the mesh": 0.29}, "core's_part_of_a_in_HSE06_MHz": 2.0, "axial_b_MHz": {"HSE06": -2.09, "DD-PBE0": -1.81, "r²SCAN": -1.64, "PBEsol": -1.16, "PBEsol on the mesh": -1.16}, "principal_values_in_HSE06_MHz": [-5.27, 1.05, 0.95], "axis_of_b_in_HSE06": "0.17 0.80 -0.57", "quadrupole_coupling_eQVzz/h_MHz": {"HSE06": 3.61, "DD-PBE0": 3.58, "r²SCAN": 3.64, "PBEsol": 3.37, "PBEsol on the mesh": 3.34}, "η_in_HSE06": 0.86}, {"nucleus": "⁶⁹Ga", "count": 1, "place_Å": "0.00 0.71 -2.13", "from_the_nearest_atom_with_the_most_spin_Å": 3.16, "neighbours": "5 N at 1.93 to 2.03 Å", "spin_on_each_atom": {"HSE06": 0.01, "DD-PBE0": 0.01, "r²SCAN": 0.011, "PBEsol": 0.012, "PBEsol on the mesh": 0.013}, "spin_in_its_sphere_in_HSE06": {"s": 0.005, "p": 0.008, "d": -0.001}, "isotropic_a_MHz": {"HSE06": 21.3, "DD-PBE0": 21.1, "r²SCAN": 23.6, "PBEsol": 22.7, "PBEsol on the mesh": 24.4}, "axial_b_MHz": {"HSE06": 1.32, "DD-PBE0": 1.33, "r²SCAN": 1.34, "PBEsol": 1.42, "PBEsol on the mesh": 1.41}, "principal_values_in_HSE06_MHz": [23.9, 20.5, 19.4], "axis_of_b_in_HSE06": "0.00 -0.23 0.97", "quadrupole_coupling_eQVzz/h_MHz": {"HSE06": 27.2, "DD-PBE0": 27.1, "r²SCAN": 27.1, "PBEsol": 27.0, "PBEsol on the mesh": 27.0}, "η_in_HSE06": 0.25}, {"nucleus": "⁶⁹Ga", "count": 2, "place_Å": "1.81 1.74 0.66", "from_the_nearest_atom_with_the_most_spin_Å": 3.36, "neighbours": "4 N at 1.85 to 1.94 Å", "spin_on_each_atom": {"HSE06": 0.002, "DD-PBE0": 0.003, "r²SCAN": 0.005, "PBEsol": 0.007, "PBEsol on the mesh": 0.007}, "spin_in_its_sphere_in_HSE06": {"s": 0.003, "p": 0.003, "d": -0.002}, "isotropic_a_MHz": {"HSE06": 14.0, "DD-PBE0": 15.2, "r²SCAN": 18.8, "PBEsol": 22.1, "PBEsol on the mesh": 22.1}, "axial_b_MHz": {"HSE06": 0.99, "DD-PBE0": 1.0, "r²SCAN": 1.04, "PBEsol": 1.12, "PBEsol on the mesh": 1.12}, "principal_values_in_HSE06_MHz": [16.0, 13.4, 12.5], "axis_of_b_in_HSE06": "0.77 0.64 0.01", "quadrupole_coupling_eQVzz/h_MHz": {"HSE06": -15.9, "DD-PBE0": -15.7, "r²SCAN": -15.1, "PBEsol": -14.7, "PBEsol on the mesh": -14.9}, "η_in_HSE06": 0.42}, {"nucleus": "⁶⁹Ga", "count": 2, "place_Å": "3.18 -1.08 0.57", "from_the_nearest_atom_with_the_most_spin_Å": 3.19, "neighbours": "4 N at 1.92 to 1.96 Å", "spin_on_each_atom": {"HSE06": 0.007, "DD-PBE0": 0.007, "r²SCAN": 0.008, "PBEsol": 0.01, "PBEsol on the mesh": 0.01}, "spin_in_its_sphere_in_HSE06": {"s": 0.002, "p": 0.003, "d": 0.002}, "isotropic_a_MHz": {"HSE06": 11.4, "DD-PBE0": 12.3, "r²SCAN": 14.2, "PBEsol": 16.9, "PBEsol on the mesh": 16.1}, "axial_b_MHz": {"HSE06": 0.77, "DD-PBE0": 0.78, "r²SCAN": 0.78, "PBEsol": 0.85, "PBEsol on the mesh": 0.84}, "principal_values_in_HSE06_MHz": [12.9, 11.0, 10.3], "axis_of_b_in_HSE06": "0.92 0.34 0.20", "quadrupole_coupling_eQVzz/h_MHz": {"HSE06": -13.6, "DD-PBE0": -13.4, "r²SCAN": -13.0, "PBEsol": -12.4, "PBEsol on the mesh": -12.4}, "η_in_HSE06": 0.22}, {"nucleus": "⁶⁹Ga", "count": 2, "place_Å": "1.60 -2.01 -1.99", "from_the_nearest_atom_with_the_most_spin_Å": 3.07, "neighbours": "4 N at 1.92 to 1.96 Å", "spin_on_each_atom": {"HSE06": 0.006, "DD-PBE0": 0.007, "r²SCAN": 0.007, "PBEsol": 0.009, "PBEsol on the mesh": 0.01}, "spin_in_its_sphere_in_HSE06": {"s": 0.002, "p": 0.002, "d": 0.002}, "isotropic_a_MHz": {"HSE06": 8.06, "DD-PBE0": 8.48, "r²SCAN": 9.29, "PBEsol": 9.68, "PBEsol on the mesh": 10.8}, "axial_b_MHz": {"HSE06": 0.77, "DD-PBE0": 0.78, "r²SCAN": 0.76, "PBEsol": 0.81, "PBEsol on the mesh": 0.81}, "principal_values_in_HSE06_MHz": [9.6, 7.65, 6.93], "axis_of_b_in_HSE06": "-0.25 0.14 0.96", "quadrupole_coupling_eQVzz/h_MHz": {"HSE06": -10.7, "DD-PBE0": -10.6, "r²SCAN": -10.2, "PBEsol": -10.0, "PBEsol on the mesh": -9.96}, "η_in_HSE06": 0.44}, {"nucleus": "⁶⁹Ga", "count": 2, "place_Å": "1.61 -3.87 0.59", "from_the_nearest_atom_with_the_most_spin_Å": 3.21, "neighbours": "4 N at 1.89 to 1.96 Å", "spin_on_each_atom": {"HSE06": 0.007, "DD-PBE0": 0.008, "r²SCAN": 0.008, "PBEsol": 0.011, "PBEsol on the mesh": 0.011}, "spin_in_its_sphere_in_HSE06": {"s": 0.002, "p": 0.002, "d": 0.002}, "isotropic_a_MHz": {"HSE06": 8.57, "DD-PBE0": 9.13, "r²SCAN": 9.65, "PBEsol": 11.1, "PBEsol on the mesh": 12.6}, "axial_b_MHz": {"HSE06": 0.49, "DD-PBE0": 0.49, "r²SCAN": 0.46, "PBEsol": 0.51, "PBEsol on the mesh": 0.48}, "principal_values_in_HSE06_MHz": [9.55, 8.51, 7.65], "quadrupole_coupling_eQVzz/h_MHz": {"HSE06": -14.3, "DD-PBE0": -14.1, "r²SCAN": -13.7, "PBEsol": -13.1, "PBEsol on the mesh": -13.2}, "η_in_HSE06": 0.18}, {"nucleus": "⁶⁹Ga", "count": 1, "place_Å": "-0.01 0.75 3.16", "from_the_nearest_atom_with_the_most_spin_Å": 3.26, "neighbours": "4 N at 1.91 to 1.97 Å", "spin_on_each_atom": {"HSE06": 0.006, "DD-PBE0": 0.007, "r²SCAN": 0.008, "PBEsol": 0.01, "PBEsol on the mesh": 0.01}, "spin_in_its_sphere_in_HSE06": {"s": 0.001, "p": 0.003, "d": 0.002}, "isotropic_a_MHz": {"HSE06": 7.12, "DD-PBE0": 7.85, "r²SCAN": 9.13, "PBEsol": 11.4, "PBEsol on the mesh": 11.6}, "axial_b_MHz": {"HSE06": 0.68, "DD-PBE0": 0.7, "r²SCAN": 0.7, "PBEsol": 0.78, "PBEsol on the mesh": 0.76}, "principal_values_in_HSE06_MHz": [8.48, 6.89, 6.0], "axis_of_b_in_HSE06": "0.00 0.91 0.41", "quadrupole_coupling_eQVzz/h_MHz": {"HSE06": -14.9, "DD-PBE0": -14.6, "r²SCAN": -14.1, "PBEsol": -13.5, "PBEsol on the mesh": -13.5}, "η_in_HSE06": 0.18}], "agreement_between_methods": {"about": "Each is against HSE06. The overlap is 1 − Σ|s − s′|/Σ(|s| + |s′|) over all atoms, and is 1 where their spins are the same. The counts and the mean are over the shells above that have a principal value of 5 MHz or more in HSE06, and the mean is of the changes' sizes, in the principal value whose axis lies nearest to that of HSE06's largest.", "DD-PBE0": {"overlap_of_the_atoms'_spins": 0.98, "shells_with_the_same_sign_of_a": "8 of 8", "same_strongest_shell": true, "mean_change_in_the_largest_principal_value_percent": 7}, "r²SCAN": {"overlap_of_the_atoms'_spins": 0.96, "shells_with_the_same_sign_of_a": "8 of 8", "same_strongest_shell": true, "mean_change_in_the_largest_principal_value_percent": 20}, "PBEsol": {"overlap_of_the_atoms'_spins": 0.92, "shells_with_the_same_sign_of_a": "7 of 8", "same_strongest_shell": true, "mean_change_in_the_largest_principal_value_percent": 34}}, "host_crystal": {"space_group": "P6_3mc", "primitive_cell_Å": ["3.1839 0.0000 0.0000", "-1.5920 2.7574 0.0000", "0.0000 0.0000 5.1846"], "supercell_matrix": [[3, -1, 1], [-2, -3, 2], [1, -2, -2]], "nearest_image_Å": 12.6}, "run_times": ["a rough start in PBEsol or PBEsol+U, an HSE06 relaxation, and the couplings in HSE06 and then in the three other methods, and in PBEsol on a mesh, in VASP (157 atoms): 9,323 s on 32 vCPUs (AMD EPYC)."]}